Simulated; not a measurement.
{"formula": "BaMn(SeO4)2", "space_group": "R-3", "property": "band gap and magnetic moments under pressure", "method": {"name": "r²SCAN+U (U = 1.7 eV on Mn), from cells of slightly less and more volume with the shape and atoms relaxed, at 0 K", "program": "dft", "known_error": "In our tests of r²SCAN on nine mostly stiff crystals without moments, the gap's dE/d ln V was on average 1.0 eV from the measured one and its dE/dP 7 meV per GPa, though a soft crystal's error per GPa can be many times that, and those tests say nothing of a magnet's slopes."}, "notes": ["The remaining notes are on the crystal's structure and ground state.", "In our tests on oxides of divalent Mn or Ni, the gap in r²SCAN with a U was mostly too narrow, by up to 1.8 eV.", "r²SCAN+U can choose the wrong magnetic order, or give one to a crystal that really has none."], "caution": "The crystal's structure or ground state is in some doubt; see the notes after the results.", "values": {"gap_slope_with_pressure_meV_per_GPa": -27.4, "gap_slope_with_log_volume_eV": 1.36, "least_direct_gap_slope_with_log_volume_eV": 1.13, "log_moment_slope_with_log_volume": 0.0, "hydrostatic_bulk_modulus_GPa": 49.6}, "structure": {"cell": {"a": 5.106, "c": 22.674}, "sites": [["Ba", "3a", 0, 0, 0], ["Mn", "3b", 0, 0, 0.5], ["Se", "6c", 0, 0, 0.2447], ["O", "6c", 0, 0, 0.3176], ["O", "18f", 0.0025, 0.3107, 0.2239]], "relaxed_in": "r²SCAN+U (U = 1.7 eV on Mn)", "starting_structure": "a calculated one from the Alexandria database"}, "ground_state": {"method": "r²SCAN+U", "program": "dft", "energy_above_hull_meV_per_atom": 52, "band_gap_eV": 2.87, "magnetic_order": "ferromagnetic", "kind_of_order_is_decided_in_this_method": false}, "notes_on_the_results": {"notes": ["With 2% less and more volume (steps of 0.02 in ln V), and the shape and atoms relaxed, in the same magnetic order, the pressure changes by +1.05 and −0.93 GPa, which is a bulk modulus of 49.6 GPa. Each 1% of volume changes a by 0.21% and c by 0.58%.", "The r²SCAN+U gap changes by −28 meV when squeezed and by +27 meV when stretched, so dE/d ln V is 1.36 eV and dE/dP is −27.4 meV per GPa.", "The least direct gap changes by −23 meV when squeezed and by +22 meV when stretched, so its dE/d ln V is 1.13 eV and its dE/dP is −22.9 meV per GPa.", "The integral of the spin density's size, which is 0.42 μB per atom, changes by 0.00% when squeezed and by 0.00% when stretched, so d ln m/d ln V is 0.00. The net moment doesn't change.", "The remaining notes are on the crystal's structure and ground state.", "The magnetic order is undecided, since the lowest states are too close to rank with confidence.", "The gap depends on the order: in r²SCAN+U and on the same k-points, another state, with opposed spins and no net moment, has a gap that is 0.12 eV wider."]}, "run_times": {"this_property": ["r²SCAN+U relaxation in a fixed cell, 5 runs (12 atoms, 256 k-points, spin-polarised): from 12 s (1 step) to 22 s (4 steps) on 16 vCPUs (AMD EPYC), summing to 84 s.", "r²SCAN+U single point with band energies, 3 runs (12 atoms, 256 k-points, bands at 32 k-points, spin-polarised): 10 to 12 s each on 16 vCPUs (AMD EPYC), summing to 34 s.", "Together these used 31 vCPU-minutes."]}}